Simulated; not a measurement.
{"formula": "LuPtBi", "space_group": "F-43m", "property": "relaxed structure and ground state", "method": {"name": "OFR2", "program": "VASP 6.6.1", "in_general": "The crystal is relaxed with density functional theory in VASP, a plane-wave PAW code, using OFR2, a meta-GGA functional that takes the density's Laplacian in place of the orbitals' kinetic energy, with spin. DFT starts from a learned potential's guess (PET-MAD or PET-OMat) where that lies near the starting structure, and from the starting structure too where the guess goes far. A few collinear magnetic orders are tried wherever a moment survives, and the relaxation keeps the starting symmetry unless such an order lowers it. All this is at 0 K, for perfectly ordered crystals, without zero-point energy, spin–orbit coupling, a Hubbard U or long-range dispersion forces. VASP gives the energies, forces and stresses, and our own optimiser moves the atoms and the cell, with the stress corrected for the finite cutoff. In our tests 14 of 17 magnets with up to four atoms gave a result, for 4 to 38 core-hours each, and most larger ones hadn't after three hours on 16 CPUs. Its stress missed its energy's slope by enough to move the volumes of elemental H, Mn and Fe by 4 to 5%, and its forces on Zr were noisy by up to 0.08 eV/Å. Two elements that it doesn't take here converged in it to energies that seem too low by over 0.1 eV per atom, and a compound could do the same.", "caveats": ["In our tests this functional took one or more elements, which it isn't run on, to energies that seem too low by over 0.1 eV per atom. A compound could do the same."]}, "values": {"volume_Å3_per_atom": 23.76, "density_g_per_cm3": 13.49, "formation_energy_eV_per_atom": -1.04, "band_gap_eV": 0.0, "magnetic_order": "none"}, "structure": {"cell": {"a": 6.581}, "sites": [["Lu", "4a", 0, 0, 0], ["Pt", "4c", 0.25, 0.25, 0.25], ["Bi", "4b", 0.5, 0.5, 0.5]], "relaxed_in": "OFR2", "starting_structure": "a calculated one from the Materials Project", "before_relaxation": {"space_group": "F-43m", "cell": {"a": 6.612}, "sites": [["Lu", "4a", 0, 0, 0], ["Pt", "4c", 0.25, 0.25, 0.25], ["Bi", "4b", 0.5, 0.5, 0.5]]}}, "notes_on_the_results": {"notes": ["Relaxed LuPtBi: space group F-43m, 3 atoms in the primitive cell, 23.76 Å³ per atom, 13.49 g/cm³", "Neighbours: Lu has 4 Pt at 2.85 Å and 6 Bi at 3.29 Å. Pt has 4 Lu at 2.85 Å and 4 Bi at 2.85 Å. Bi has 4 Pt at 2.85 Å and 6 Lu at 3.29 Å.", "Formation energy: −1.040 eV per atom, from hcp Lu (space group P6_3/mmc), fcc Pt (space group Fm-3m) and rhombohedral Bi (space group R-3m).", "Magnetism: no moments. No lower state came from starting with parallel spins.", "Band gap (OFR2): none, as the valence and conduction bands overlap, by at least 0.13 eV. The density of states at the Fermi level, averaged over about 0.1 eV, is 0.05 per eV per atom."]}, "run_times": {"this_calculation": ["VASP, OFR2 single point, 3 runs (3 atoms, light settings): from 62 s (4×4×4 k-mesh, spin-polarised) to 83 s (7×7×7 k-mesh, spin-polarised) on 4 vCPUs, summing to 3.8 min.", "The learned potential PET-OMat, finite-difference Hessian to precondition DFT's relaxation, 2 runs (3 atoms): 8 to 10 s each on 4 vCPUs.", "VASP, OFR2 relaxation (3 atoms, 7×7×7 k-mesh, 3 steps): 4.5 min on 4 vCPUs (Intel Xeon).", "VASP, OFR2 relaxation (3 atoms, 12×12×12 k-mesh, 3 steps): 13 min on 16 vCPUs (AMD EPYC).", "VASP, OFR2 single point with band energies (3 atoms, 9×9×9 k-mesh, bands at 271 k-points): 4.2 min on 4 vCPUs (Intel Xeon).", "Together these used 4.3 vCPU-hours."]}}